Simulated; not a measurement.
{"formula": "Na2CdPt2O6", "space_group": "C2/m", "property": "spin–orbit splittings at the band edges", "method": {"name": "r²SCAN with spin–orbit coupling", "program": "dft", "known_error": "In our tests on 11 semiconductors with no atom heavier than tellurium, r²SCAN's split-off energies were typically 5% under the measured ones (in Carrier and Wei, arXiv:cond-mat/0403409), while its gaps are usually too narrow, and its spin splittings have had only one test against measurement (Sakano et al., arXiv:1205.3005)."}, "notes": ["The bands, and so the gap, were made self-consistent with spin–orbit coupling, with no atom moved.", "The crystal has an inversion, which with time reversal keeps every level twofold, so no band's spins are split.", "Coordinates of k are in the reciprocal axes of the conventional cell.", "The remaining notes are on the crystal's structure and ground state.", "The gap of an oxide of Zn, Cd, In or tetravalent Sn in r²SCAN is often half the real one."], "values": {"r²SCAN_gap_without_the_coupling_eV": 1.88, "r²SCAN_gap_with_the_coupling_eV": 1.85, "valence_top_at": "zone-boundary point k = (0, 1, 0)", "conduction_bottom_at": "near k = (0.7, 0, −0.37)", "valence_spin_splitting_meV": 0, "valence_spin_splitting_coefficient_α_eV_Å": 0, "conduction_spin_splitting_meV": 0, "conduction_spin_splitting_coefficient_α_eV_Å": 0}, "structure": {"cell": {"a": 5.41, "b": 9.636, "c": 5.653, "beta": 108.54}, "sites": [["Na", "4g", 0, 0.1625, 0], ["Cd", "2c", 0, 0, 0.5], ["Pt", "4h", 0, 0.335, 0.5], ["O", "4i", 0.2925, 0, 0.2987], ["O", "8j", 0.2417, 0.1843, 0.6991]], "relaxed_in": "r²SCAN", "starting_structure": "a calculated one from the Alexandria database"}, "ground_state": {"method": "r²SCAN", "program": "dft", "energy_above_hull_meV_per_atom": 36, "magnetic_order": "none"}, "notes_on_the_results": {"notes": ["Without the coupling, the valence edge at the zone-boundary point k = (0, 1, 0) has three levels within 613 meV. With it, the second pair of levels there lies 551 meV lower than the first, and the third 810 meV lower. The closest fit to one threefold level has a split-off energy of 351 meV. That doesn't count as a value, since levels so far apart may be unrelated, and fit by chance.", "Without the coupling, the conduction edge isn't a threefold level that lies clear of the other bands, so it gets no split-off energy."]}, "run_times": {"this_property": ["r²SCAN+SOC single point with band energies (11 atoms, 80 k-points, with a search for the band edges over many further k-points): 6 s on 16 vCPUs (AMD EPYC)."]}}